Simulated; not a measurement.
{"formula": "Nd2O2Se", "space_group": "P-3m1", "property": "electric field gradients and quadrupole couplings", "method": {"name": "r²SCAN", "program": "our DFT code", "known_error": "In our tests on 74 crystals, 83 quadrupole couplings of various elements lay typically 10% from the measured ones, and within 25% four times in five, though small ones can be far off."}, "notes": ["The gradients are for atoms at rest. Vzz is the tensor's principal value of largest size. A coupling is the size of eQVzz/h, for the isotope's tabulated quadrupole moment Q (Stone, IAEA, INDC(NDS)-0833, 2021).", "Any hyperfine field from the 4f moments of Nd is left out.", "The remaining notes are on the crystal's structure and ground state.", "Nd is calculated as trivalent, with its 4f electrons held in the core, so their moment and levels are left out. Its PAW file is pslibrary's, regenerated with an added f projector that was set by agreement with VASP.", "The gap in r²SCAN is usually too narrow, but the 4f levels that are left out, above all Pr's and Tb's, can really lie inside a wide gap, and make the real one narrower still."], "caution": "The crystal's structure or ground state is in some doubt; see the notes after the results.", "structure": {"cell": {"a": 4.005, "c": 7.042}, "sites": [["Nd", "2d", "1/3", "2/3", 0.2885], ["O", "2d", "1/3", "2/3", 0.6255], ["Se", "1a", 0, 0, 0]], "relaxed_in": "r²SCAN", "starting_structure": "a measured one from the Crystallography Open Database"}, "values": {"sites": {"Nd": {"Vzz_1e21_V_per_m2": null}, "O": {"Vzz_1e21_V_per_m2": -1.59, "asymmetry": 0.0, "Vzz_axis": "along c (towards a neighbouring Nd)", "isotope": "17O", "quadrupole_coupling_size_MHz": 0.987, "highest_NQR_line_MHz": 0.296}, "Se": {"Vzz_1e21_V_per_m2": 4.66, "asymmetry": 0.0}}}, "ground_state": {"method": "r²SCAN", "program": "our DFT code", "energy_above_hull_meV_per_atom": 0, "magnetic_order_without_4f_moments": "none"}, "notes_on_the_results": {"notes": ["In 10²¹ V/m², Vzz comes out as −0.71 (asymmetry 0.00) at Nd. That isn't given as a value, since the 4f electrons are frozen as a round shell, which leaves out their own gradient.", "By Löwdin's projections, O's p orbital along the axis of Vzz holds 1.68 electrons, and the two across it 1.65 each on average. These counts move charge from anions to cations, so they compare only between sites with like neighbours, and to about 0.03 electron. In our tests an imbalance of under 0.2 electron followed the gradient poorly.", "The remaining notes are on the crystal's structure and ground state.", "Learned potentials relaxed some other structures of this formula and put them higher, and DFT didn't calculate them, so one may still be lower."]}, "run_times": {"this_property": ["Our DFT code, r²SCAN single point with electric field gradients (5 atoms, 450 k-points): 7 s on 4 vCPUs (AMD EPYC).", "Our DFT code, r²SCAN single point (5 atoms, 450 k-points): 8 s on 4 vCPUs (AMD EPYC).", "Together these used 60 vCPU-seconds."]}}